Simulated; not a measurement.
{"formula": "La3SbO3", "space_group": "C2/m", "property": "quasiparticle band gap", "method": {"name": "G₀W₀ from r²SCAN with the DFT code's correction for the incomplete basis and the self-energy's off-diagonal terms, without phonons or spin–orbit coupling, but for the values that name the coupling", "program": "The DFT code, with the basis correction and the off-diagonal terms from", "known_error": "In our tests on 3 compounds of La or Th, G₀W₀ from r²SCAN with the basis correction and the off-diagonal terms missed 3 measured band gaps by 0.4 eV on average (by 7% in the median) and by 0.6 at worst, and was always too wide. Spin–orbit coupling was included in those tests."}, "notes": ["For the gap with spin–orbit coupling, each band edge is moved as the coupling moves it in r²SCAN.", "Coordinates of k are in the reciprocal axes of the conventional cell."], "structure": {"cell": {"a": 13.893, "b": 4.123, "c": 12.379, "beta": 118.66}, "sites": [["La", "4i", 0.1192, 0, 0.4442], ["La", "4i", 0.1279, 0, 0.8989], ["La", "4i", 0.3462, 0, 0.7933], ["Sb", "4i", 0.377, 0, 0.317], ["O", "4i", 0.064, 0, 0.2024], ["O", "4i", 0.3104, 0, 0.589], ["O", "4i", 0.3392, 0, 0.9883]], "relaxed_in": "r²SCAN", "starting_structure": "a measured one from the Crystallography Open Database"}, "values": {"band_gap_eV": 1.59, "gap_type": "indirect", "valence_top_at": "Γ", "conduction_bottom_at": "near k = (1, 0.22, 0)", "least_direct_gap_eV": 1.72, "least_direct_gap_at": "zone-boundary point k = (1, 0, 0)", "numerical_error_eV": 0.27, "quasiparticle_weight_at_valence_top": 0.76, "quasiparticle_weight_at_conduction_bottom": 0.76, "gap_between_the_same_states_in_r²SCAN_eV": 1.01, "gap_between_the_same_states_with_bare_exchange_eV": 6.9, "band_gap_with_spin_orbit_eV": 1.57, "least_direct_gap_with_spin_orbit_eV": 1.71}, "ground_state": {"method": "r²SCAN", "program": "dft", "energy_above_hull_meV_per_atom": 0, "band_gap_eV": 1.0, "band_gap_with_spin_orbit_eV": 0.97, "magnetic_order": "none"}, "notes_on_the_results": {"notes": ["On 24 k-points, with the screening and the empty bands cut off at 100 eV, G₀W₀'s gap is an unconverged 1.71 eV between the two states that form the edges with the basis correction, but before the bands mix. Extrapolating the mesh, from 12 and 24 points, changes that by +0.02 eV. The DFT code's own correction for the incomplete basis, taken from two further runs on that finer mesh, one without it and one with it and with the program's own choice of bands and screening cutoff, changes it by −0.01 eV. The self-energy's off-diagonal terms, which let the bands mix, are from one more run on that mesh, with more bands, and change the gap by −0.13 eV. An edge lies between the mesh's points, where the correction is interpolated. The numerical error is about ±0.27 eV, mostly from the basis. The basis's share of that error isn't measured for this crystal, but is taken as 40% of the correction, and at least 0.25 eV. That of the mixing is taken as 1% of the gap.", "r²SCAN can mix the empty f levels of La with the d levels, which the off-diagonal terms can undo.", "The weights Z, the gaps between the same states and any remark on the bands' order are for the states before they mix.", "The compact f levels of La converge very slowly with the basis in GW, so where they form a band edge, the gap rests on the DFT code's correction for that basis, and may be off by a few tenths of an eV.", "The quasiparticle equation is linearised, but for the off-diagonal terms' effect, which is the difference between its roots with and without them. The weights Z are from the runs without the basis correction.", "The DFT code gives the quasiparticle levels and their correction for the basis, and our own scripts extrapolate them in k-points and interpolate them onto a denser mesh of k-points."]}, "run_times": {"this_property": ["G₀W₀@r²SCAN quasiparticle energies with their ground state (14 atoms, 12 k-points, 772 bands, 100 eV screening cutoff): 81 s on 4 vCPUs (AMD EPYC).", "G₀W₀@r²SCAN quasiparticle energies with their ground state (14 atoms, 24 k-points, 772 bands, 100 eV screening cutoff): 59 s on 16 vCPUs (AMD EPYC).", "r²SCAN single point with band energies, 2 runs (14 atoms, 80 k-points): 18 s (bands at 6 k-points) and 20 s (bands at 2 k-points) on 4 vCPUs (AMD EPYC).", "G₀W₀@r²SCAN quasiparticle energies without the basis correction, with their ground state (14 atoms, 24 k-points, 772 bands, 100 eV screening cutoff): 2.3 min on 4 vCPUs (Intel Xeon).", "G₀W₀@r²SCAN quasiparticle energies with the basis correction, with their ground state (14 atoms, 24 k-points, 537 bands, 100 eV screening cutoff): 7.2 min on 4 vCPUs (Intel Xeon).", "G₀W₀@r²SCAN quasiparticle energies with the basis correction and off-diagonal terms, with their ground state (14 atoms, 24 k-points, 647 bands, 100 eV screening cutoff): 12 min on 4 vCPUs (Intel Xeon).", "r²SCAN+SOC single point with band energies (14 atoms, 54 k-points, with a search for the band edges over many further k-points): 28 s on 16 vCPUs (AMD EPYC).", "Together these used 2.0 vCPU-hours."]}}